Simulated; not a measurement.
{"formula": "Ba2CaTeO6", "space_group": "Fm-3m", "property": "lattice thermal conductivity", "of": {"temperature_K": 600}, "method": {"name": "the phonons' Boltzmann equation with three-phonon, four-phonon and isotope scattering, and wave-like tunnelling between branches, on forces from r²SCAN", "program": "The DFT code, phono3py 4.13 and FourPhonon 1.3, with our own scripts for the force constants", "known_error": "In our test of r²SCAN near 300 K on 7 crystals with such strongly damped phonons, it was typically a factor of 1.4 from the measured value, and mostly too low."}, "notes": ["The crystal is taken as perfectly ordered, and any mixing of its elements on one kind of site, as in a solid solution, would usually lower the conductivity, and greatly if their masses differ widely.", "The conductivity is a mean over directions, for the perfect lattice as it is at 0 K, whether or not that survives to this temperature.", "The force constants were fitted to the forces in 52 randomly displaced supercells, with Born charges found by perturbation theory with r²SCAN.", "The strongest bonds set the cubic forces' share, which says little of a loosely held atom.", "The carriers' medians are weighted by the heat that each mode carries, and that of the free path needn't be the product of the other two. These medians follow whichever modes still carry the heat, so more scattering can raise them.", "Branches are counted from the lowest at each wavevector.", "The phonons' mesh has 729 wavevectors, and a listed mode's share of the heat is that of all its equivalent wavevectors together. The modes nearest Γ also stand for the longer waves that the mesh misses, so their shares, and those of the lowest frequencies, depend on the mesh. The four-phonon rates are sampled at random, so the lifetime and share of a mode that is scattered mostly that way can be far off.", "Tunnelling between branches is in the conductivity, and is left out of the shares of the heat and of the medians.", "The grains' walls are taken to scatter every phonon.", "Wavevectors q are in the reciprocal axes of the conventional cell.", "The values leave out spin–orbit coupling.", "The remaining notes are on the crystal's structure and ground state.", "The gap in r²SCAN is typically 20 to 30% too narrow, by our tests."], "caution": "Some of these results are doubtful; see the notes after them.", "values": {"conductivity_W_per_m_K": 1.5, "isotopically_pure_conductivity_W_per_m_K": 1.5, "conductivity_in_100_nm_grains_W_per_m_K": 1.4, "frequency_below_which_heat_is_carried_in_100_nm_grains_cm-1": {"50%": 80, "90%": 375}, "percent_of_heat_by_the_lowest_three_branches_in_100_nm_grains": 33, "lattice_thermal_diffusivity_mm2_per_s": 0.58, "isochoric_heat_capacity_MJ_per_m3_K": 2.61, "heat_carriers": {"median_free_path_nm": 3.5, "median_speed_km_per_s": 2.8, "median_lifetime_ps": 1.5, "percent_of_heat_capacity_that_carries_half_the_heat": 2.2}, "frequency_below_which_heat_is_carried_cm-1": {"50%": 79, "90%": 291}, "percent_of_heat_by_frequency_cm-1": {"0 to 50": 24, "50 to 100": 40, "100 to 150": 18, "150 to 200": 3, "200 to 250": 0, "250 to 300": 5, "300 to 350": 0, "350 to 400": 1, "400 to 450": 5, "over 450": 3}, "percent_of_heat_by_branch": {"1": 13, "2": 17, "3": 2, "4": 25, "5": 5, "6": 4, "7 to 30": 33}, "modes_that_carry_the_most_heat": [{"branch": 4, "at": "q = (2/9, 0, 0)", "equivalent_wavevectors": 6, "frequency_cm-1": 52, "speed_km_per_s": 5.4, "lifetime_ps": 8.7, "percent_of_heat": 8.2}, {"branch": 4, "at": "q = (1/9, 1/9, 1/9)", "equivalent_wavevectors": 8, "frequency_cm-1": 43, "speed_km_per_s": 5.4, "lifetime_ps": 4.8, "percent_of_heat": 6.6}, {"branch": 4, "at": "q = (1/3, 1/9, 1/9)", "equivalent_wavevectors": 24, "frequency_cm-1": 79, "speed_km_per_s": 4.2, "lifetime_ps": 2.1, "percent_of_heat": 3.7}, {"branch": 4, "at": "q = (2/9, 2/9, 0)", "equivalent_wavevectors": 12, "frequency_cm-1": 68, "speed_km_per_s": 4.6, "lifetime_ps": 2.7, "percent_of_heat": 3.2}, {"branch": 2, "at": "q = (1/9, 1/9, 1/9)", "equivalent_wavevectors": 8, "frequency_cm-1": 27, "speed_km_per_s": 3.3, "lifetime_ps": 5.3, "percent_of_heat": 2.8}, {"branch": 1, "at": "q = (1/9, 1/9, 1/9)", "equivalent_wavevectors": 8, "frequency_cm-1": 27, "speed_km_per_s": 3.3, "lifetime_ps": 5.3, "percent_of_heat": 2.8}, {"branch": 2, "at": "q = (1/3, 1/9, 1/9)", "equivalent_wavevectors": 24, "frequency_cm-1": 47, "speed_km_per_s": 2.8, "lifetime_ps": 2.8, "percent_of_heat": 2.3}, {"branch": 2, "at": "q = (2/9, 2/9, 0)", "equivalent_wavevectors": 12, "frequency_cm-1": 43, "speed_km_per_s": 3.0, "lifetime_ps": 4.5, "percent_of_heat": 2.2}], "heat_capacity_weighted_anharmonic_linewidth_percent_of_frequency": 7.3, "that_linewidth_without_four_phonon_scattering_percent": 2.9, "cubic_forces_at_classical_thermal_displacements_percent_of_harmonic": 20, "four_phonon_percent_of_heat_carrying_phonons_scattering": 37, "tunnelling_percent_of_conductivity": 21}, "structure": {"cell": {"a": 8.409}, "sites": [["Ba", "8c", 0.25, 0.25, 0.25], ["Ca", "4a", 0, 0, 0], ["Te", "4b", 0.5, 0.5, 0.5], ["O", "24e", 0.2705, 0, 0]], "relaxed_in": "r²SCAN", "starting_structure": "a calculated one from the Materials Project"}, "ground_state": {"method": "r²SCAN", "program": "dft", "energy_above_hull_meV_per_atom": 0, "magnetic_order": "none"}, "notes_on_the_results": {"notes": ["The conductivity would be 104% higher without four-phonon scattering, and 4% lower in the relaxation-time approximation. The rise without four-phonon scattering is more than those collisions' share suggests, partly since it rests on modes with little other scattering, which are sampled coarsely.", "Our own correction for the longest sound waves, which phono3py's mesh samples poorly, gives 9% of the conductivity.", "Tunnelling isn't calculated again for the mean values without four-phonon scattering, with one isotope of each element and in grains, but is held at 0.32 W/(m K).", "By the fitted force constants, the lowest optical mode at Γ is 25 cm⁻¹, with 100% of its kinetic energy on O; and the lowest mode of the waves that double the cell, at X, is 77 cm⁻¹, moving the atoms mostly along the wavevector, with 100% of its kinetic energy on Ba. Under 40 cm⁻¹ the fit can be off by tens of cm⁻¹, and can hide a weak instability. But a separate calculation by frozen waves gave 36 cm⁻¹ for the lowest optical mode at Γ. So at least one of the two calculations is off there, and the conductivity may be too.", "At 600 K its phonons are strongly damped. Heat then also shifts their frequencies, which is left out, and can change the value by a third or more.", "A separate calculation of its harmonic spectrum, by frozen waves, found no imaginary mode at its own wavevectors."]}, "run_times": {"this_property": ["Drawing of randomly displaced supercells: 1 s on 4 vCPUs (Intel Xeon).", "r²SCAN single point, 46 runs: from 7 s (30 atoms, 4 k-points) to 30 s (40 atoms, 2×2×2 k-mesh) on 4 vCPUs (AMD EPYC), summing to 13 min.", "r²SCAN single point, 10 runs (50 atoms): from 8 s to 13 s (both of those: 2×2×2 k-mesh) on 16 vCPUs (AMD EPYC), summing to 1.7 min.", "r²SCAN DFPT permittivity and Born charges with their ground state (10 atoms, 4×4×4 k-mesh, further k-points of its own for the field's response): 14 s on 4 vCPUs (Intel Xeon 6975P-C).", "phono3py and FourPhonon, phonon Boltzmann transport with three-phonon scattering and randomly sampled four-phonon processes, after a fit of force constants to given forces (10 atoms, 729 three-phonon q-points): 52 s on 16 vCPUs (AMD EPYC).", "Together these used 95 vCPU-minutes."]}}